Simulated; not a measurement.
{"formula": "Pd8Bi4Se", "space_group": "Pmm2", "property": "relaxed structure and formation energy", "method": {"name": "r²SCAN", "program": "dft", "known_error": "On compounds other than oxides and halides in our tests, it missed measured formation enthalpies by 0.06 eV per atom and volumes by 1.6% on average. Its competing phases and elements may have used any of our builds. Put on one zero, their energies agreed within 0.13 meV per atom in nine of ten, but about one magnetic run in fifty ended in another state."}, "notes": ["A learned potential took the relaxation's first steps, and DFT finished it. No distortion of lower symmetry was looked for, except any that an order of spins or orbitals brings, so the crystal may be unstable against one.", "The hull is built from a list of measured and predicted phases of these elements, in the same method. Most of those were relaxed by a learned potential and then loosely by DFT, which in a few left the potential's cell as it was.", "In our tests the cohesive energies of 22 transition metals missed by 0.4 eV per atom on average, and a compound carries its elements' errors in proportion.", "Without spin–orbit coupling, which lowers free atoms of Tl, Pb, Bi and Po, the cohesive energy is too high.", "The states at the Fermi level are averaged over about 0.1 eV.", "A label such as Pd1 counts that element's sites, in the structure's order.", "The formation energy is relative to fcc Pd (ferromagnetic in r²SCAN, unlike the real metal; the moments lower that metal by about 10 meV per Pd atom), rhombohedral Bi and trigonal Se.", "Our list of phases has no other structure of this formula, so none was compared."], "structure": {"cell": {"a": 3.957, "b": 4.23, "c": 15.066}, "sites": [["Pd", "1a", 0, 0, 0], ["Pd", "1a", 0, 0, 0.2901], ["Pd", "1b", 0, 0.5, 0.1274], ["Pd", "1b", 0, 0.5, 0.7294], ["Pd", "1c", 0.5, 0, 0.4356], ["Pd", "1c", 0.5, 0, 0.7308], ["Pd", "1d", 0.5, 0.5, 0.2794], ["Pd", "1d", 0.5, 0.5, 0.5754], ["Bi", "1a", 0, 0, 0.5985], ["Bi", "1b", 0, 0.5, 0.4121], ["Bi", "1c", 0.5, 0, 0.1559], ["Bi", "1d", 0.5, 0.5, 0.9712], ["Se", "1a", 0, 0, 0.8331]], "relaxed_in": "r²SCAN", "before_relaxation": {"source": "a calculated one from the Alexandria database", "space_group": "Pmm2", "cell": {"a": 3.996, "b": 4.263, "c": 15.143}, "sites": [["Pd", "1a", 0, 0, 0], ["Pd", "1a", 0, 0, 0.2901], ["Pd", "1b", 0, 0.5, 0.1282], ["Pd", "1b", 0, 0.5, 0.7323], ["Pd", "1c", 0.5, 0, 0.4379], ["Pd", "1c", 0.5, 0, 0.7318], ["Pd", "1d", 0.5, 0.5, 0.2798], ["Pd", "1d", 0.5, 0.5, 0.5812], ["Bi", "1a", 0, 0, 0.5968], ["Bi", "1b", 0, 0.5, 0.4125], ["Bi", "1c", 0.5, 0, 0.1551], ["Bi", "1d", 0.5, 0.5, 0.9682], ["Se", "1a", 0, 0, 0.8335]]}}, "values": {"formation_energy_eV_per_atom": -0.197, "energy_above_hull_meV_per_atom": 95, "cohesive_energy_eV_per_atom": 3.62, "band_gap_eV": 0.0, "states_at_fermi_level_per_eV_per_atom": 0.64, "unenhanced_sommerfeld_coefficient_mJ_per_K2_per_mol_of_atoms": 1.5, "density_g_per_cm3": 11.63, "volume_Å3_per_atom": 19.4, "magnetic_order": "none", "formation_energy_with_spin_orbit_eV_per_atom": -0.148, "band_gap_with_spin_orbit_eV": 0.0, "states_at_fermi_level_with_spin_orbit_per_eV_per_atom": 0.67, "dimensions_of_bonding": 3, "is_polar": true, "nearest_neighbours_Å": {"Pd–Se": 2.51, "Pd–Bi": 2.8, "Pd–Pd": 2.86}, "neighbours": {"Pd1": "1 Se at 2.51 Å, 2 Pd at 2.86 Å and 6 Bi (4 at 2.93 and 2 at 3.07 Å)", "Pd2 and Pd7": "4 Bi at 2.80 to 2.83 Å and 8 Pd at 2.90 to 3.24 Å [cuboctahedron]", "Pd3, Pd5 and Pd8": "6 Pd at 2.86 to 3.24 Å and 6 Bi at 2.92 to 3.16 Å [cuboctahedron]", "Pd4 and Pd6": "2 Se at 2.51 to 2.63 Å, 2 Bi at 2.81 to 2.89 Å and 6 Pd at 2.90 to 3.16 Å", "Bi1 and Bi2": "10 Pd at 2.80 to 3.16 Å", "Bi3": "10 Pd at 2.82 to 3.07 Å and 2 Bi at 3.49 Å", "Bi4": "6 Pd (4 at 2.93 and 2 at 3.07 Å), 2 Bi at 3.49 Å and 4 Se at 3.57 Å", "Se": "5 Pd (3 at 2.51 and 2 at 2.63 Å) and 5 Bi (1 at 3.53 and 4 at 3.57 Å)"}, "lowest_mixture_of_other_formulas": [{"formula": "Pd5Bi2", "space_group": "C2/m", "share_of_atoms": 0.718, "formation_energy_eV_per_atom": -0.256, "structure_is_from": "the Materials Project"}, {"formula": "BiPdSe", "space_group": "P2_13", "share_of_atoms": 0.231, "formation_energy_eV_per_atom": -0.405, "structure_is_from": "the Materials Project"}, {"formula": "PdBi", "space_group": "P6_3/mmc", "share_of_atoms": 0.051, "formation_energy_eV_per_atom": -0.298, "structure_is_from": "the Materials Project"}], "energy_above_that_mixture_meV_per_atom": 95}, "notes_on_the_results": {"notes": ["The values with spin–orbit coupling rest on a further run, with no atom moved. All the others leave it out. In our tests on four compounds of Pb, formation energies lay 0.12 eV per atom below measured enthalpies on average without the coupling, and 0.03 below with it. The coupling's change in the states at the Fermi level is only rough, above all near a band's edge, since its tetrahedra aren't corrected for the bands' curvature.", "Through its 4 Se, Bi4 shares edges with 4 Bi, and corners with 4 Bi (Bi–Se–Bi 109°). That count leaves out Pd.", "No lower state came from starting with parallel or opposed spins."]}, "run_times": {"relaxation_and_ground_state": ["The learned potential PET-MAD, first guess at the structure, which DFT may not use (13 atoms): 11 s on 4 vCPUs (Intel Xeon).", "r²SCAN single point, 7 runs (13 atoms): from 22 s (140 k-points, light settings) to 56 s (140 k-points, spin-polarised, light settings) on 4 vCPUs (Intel Xeon), summing to 4.9 min.", "r²SCAN single point, 5 runs: from 10 s (13 atoms, 336 k-points) to 70 s (26 atoms, 72 k-points, spin-polarised, light settings) on 16 vCPUs, summing to 3.5 min.", "r²SCAN relaxation (13 atoms, 160 k-points, 6 steps): 19 s on 16 vCPUs (Intel Xeon).", "r²SCAN single point with band energies (13 atoms, 196 k-points, bands at 186 k-points): 50 s on 16 vCPUs (Intel Xeon).", "r²SCAN single point with density of states (13 atoms, 96 k-points, 768-point k-mesh for the density of states): 13 s on 16 vCPUs (AMD EPYC).", "r²SCAN+SOC single point with density of states (13 atoms, 96 k-points, 768-point k-mesh for the density of states): 75 s on 16 vCPUs (Intel Xeon).", "Together these used 2.0 vCPU-hours."]}}